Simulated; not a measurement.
{"material": "amorphous Hf₈₂Sc₁₈ oxide", "nominal_atomic_percent": {"Hf": 28.18, "O": 65.64, "Sc": 6.19}, "how_its_cells_were_made": "The learned potential PET-MAD-S 1.6 cooled 6 melts of about 99 atoms (starting temperature 4200 to 4500 K) at 93 to 300 K/ps, with its pressure corrected to DFT's, to 45% of their starting temperature, and then to 300 K in a few ps. VASP, in r²SCAN+rVV10 without spin, then relaxed each glass's atoms and volume at 0 K. Springs kept the hot anions from pairing. So fast a quench leaves more disorder than a real glass has, and the composition may really crystallise or unmix.", "cell": "Number 3 of 6. One cell's values scatter about the glass's.", "atoms_in_the_cell": {"Hf": 28, "O": 65, "Sc": 6}, "structure": {"method": "A learned potential's quench, last relaxed in r²SCAN+rVV10 by our DFT code.", "cubic_cell_side_angstrom": 10.612, "positions_angstrom": {"Hf": [[6.84, 2.14, 9.52], [8.67, 5.07, 8.87], [3.67, 1.78, 4.59], [3.12, 9.17, 3.0], [0.6, 6.28, 6.33], [7.68, 6.15, 4.09], [4.31, 4.32, 0.36], [0.46, 8.77, 8.97], [1.39, 3.91, 3.53], [6.93, 3.29, 6.27], [7.06, 9.95, 2.39], [1.95, 1.64, 1.03], [3.42, 7.41, 9.69], [1.8, 1.18, 8.27], [5.48, 5.68, 8.12], [9.04, 7.81, 0.7], [8.38, 7.81, 7.12], [6.14, 0.27, 6.78], [9.97, 8.44, 3.68], [9.24, 4.71, 1.24], [6.61, 3.2, 2.62], [4.18, 10.35, 10.44], [10.17, 3.07, 6.11], [5.79, 8.51, 4.85], [6.96, 9.5, 9.71], [1.44, 6.64, 1.64], [2.96, 8.26, 6.53], [4.01, 5.68, 4.35]], "O": [[2.57, 9.16, 9.83], [5.14, 6.07, 10.28], [8.06, 0.61, 9.99], [5.86, 3.04, 0.54], [7.36, 5.4, 2.19], [5.35, 1.96, 5.93], [1.08, 4.35, 7.44], [5.23, 9.23, 2.99], [10.35, 4.97, 10.03], [0.13, 1.39, 7.06], [8.55, 3.24, 10.21], [7.04, 8.31, 0.9], [7.3, 6.53, 8.32], [5.7, 6.67, 3.7], [8.76, 3.36, 2.59], [0.44, 0.04, 9.58], [8.51, 2.35, 5.22], [9.91, 10.28, 4.36], [3.12, 1.29, 9.83], [8.26, 6.06, 0.02], [1.23, 8.39, 2.77], [9.14, 9.44, 1.96], [7.14, 9.31, 7.69], [2.81, 2.07, 6.75], [2.45, 5.88, 0.03], [4.68, 9.47, 6.37], [2.43, 2.27, 2.87], [1.1, 8.18, 5.48], [3.75, 7.82, 4.62], [3.14, 3.8, 4.75], [9.95, 9.15, 7.21], [5.09, 8.65, 9.82], [0.84, 2.47, 9.61], [3.75, 4.44, 8.77], [2.67, 6.04, 6.01], [0.01, 1.5, 1.54], [5.09, 4.84, 6.32], [0.4, 2.33, 4.42], [7.73, 8.16, 3.57], [7.52, 1.25, 2.63], [1.96, 9.93, 7.38], [8.71, 4.24, 6.95], [8.89, 8.62, 9.49], [0.58, 4.66, 1.86], [7.39, 1.72, 7.56], [5.57, 0.52, 8.93], [9.81, 6.68, 2.32], [5.11, 2.16, 3.33], [0.41, 7.73, 0.14], [4.69, 4.91, 2.23], [9.38, 7.04, 5.23], [6.88, 7.1, 5.85], [3.54, 7.65, 1.49], [3.07, 10.61, 1.55], [0.23, 4.78, 5.01], [9.83, 6.53, 7.86], [2.59, 3.46, 0.56], [2.33, 5.79, 3.28], [2.82, 10.54, 4.45], [6.63, 3.97, 8.46], [5.97, 10.6, 0.78], [4.27, 7.23, 7.81], [6.83, 4.27, 4.45], [6.83, 10.2, 5.01], [1.76, 7.35, 8.1]], "Sc": [[9.83, 1.46, 10.32], [9.4, 1.54, 3.4], [3.08, 4.09, 6.86], [1.5, 4.38, 9.53], [0.44, 10.25, 5.99], [5.63, 6.87, 1.59]]}}, "density": {"method": "The volume that VASP's r²SCAN+rVV10 gave after the learned potential's quench.", "known_error": "It was 4% from the measured density (root mean square) in 45 oxide glasses and dense films.", "g_per_cm3": 8.76}, "thermal_conductivity": {"method": "Calculated by the harmonic theory of Allen and Feldman, in r²SCAN+rVV10 without spin, by our plane-wave PAW DFT code. That relaxed the cell's atoms again at its volume, to 0.003 eV/Å, and found its force constants by perturbation theory, at 500 eV and Γ. They were interpolated to 4×4×4 wavevectors, with the long-ranged forces of the Born charges. A mode's diffusivity sums its couplings to the others by the heat flux, and we gave that sum's delta function a Gaussian's standard deviation of 1.2 meV, which is four spacings of the lower half of the modes. The modes have Bose–Einstein statistics, and the structure is frozen at every temperature. Anharmonicity, the long free paths of sound waves, any electrons' heat and a film's interfaces are left out.", "known_error": "It usually reads low, and it failed its check on films. For about 55 bulk oxide glasses at room temperature, it gave a median 0.8 of the measured value, and 0.65 to 1.1 for eight in ten. About a quarter of those were measured as diffusivities, which we multiplied by our own heat capacities. For 19 oxide and nitride films the median was 0.8 too, but that range was 0.5 to 1.6, and it predicted the changes between one laboratory's films no better than assuming none. In–Zn and In–Ga–Zn oxides read 0.45 to 0.75, and no oxide of Hf or Zr could be checked. Other temperatures are nearly unchecked, and the cold values can be much lower still, as Si₃N₄'s was at 100 K.", "cautions": ["Some of these results are doubtful; see the notes after them."], "at_300_k_w_per_m_k": 0.874, "along_x_y_and_z_at_300_k_w_per_m_k": [0.895, 0.838, 0.89], "by_temperature_w_per_m_k": {"100 K": 0.428, "150 K": 0.594, "200 K": 0.72, "250 K": 0.81, "300 K": 0.874, "400 K": 0.954, "500 K": 0.998, "600 K": 1.02}, "notes_on_the_results": {"cautions": ["In this cell, some interpolated modes away from Γ are imaginary, and are left out."]}}, "dielectric_response": {"method": "Perturbation theory in r²SCAN+rVV10 by our DFT code, on a shifted 2×2×2 mesh, with the ions' part from the harmonic modes at Γ. One soft mode can dominate that part in a cell.", "known_error": "These weren't themselves checked against measurements. In 356 oxide cells both constants were a median 2% above those of a method in VASP, whose static constant erred by about 25% against measured oxides. That one was 1.6 to 1.8 times too high for five of nine films with much La or Zr, and only 0.4 to 0.6 of the four highest measured constants, those of Nb₂O₅, SrTa₂O₆, LaLuO₃ and a bismuth borate.", "electronic_dielectric_constant": 4.46, "static_dielectric_constant": 22.1, "mean_born_charges_e": {"Hf": 5.02, "O": -2.52, "Sc": 3.91}}, "notes_on_the_results": {"remarks": ["2 of the 6 melts showed Bragg peaks at first, and ended amorphous only when cooled again, faster."]}, "run_times": ["r²SCAN+rVV10 relaxation, perturbation theory with a field and Allen–Feldman sums in our DFT code (99 atoms): 770 s on 16 vCPUs (AMD EPYC)."]}